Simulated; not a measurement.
{"subject": "InAlP₂ with Ge on 1.56% of the P sites (3.4×10²⁰ cm⁻³)", "series": ["Dopants on 1.56% of the P sites of InAlP₂ (3.4×10²⁰ cm⁻³)", "Ge on P in InAlP₂"], "host": {"name": "InAlP₂", "space_group": "P-4m2", "conventional_vectors_ang": {"a": [0.0, -4.016, 0.0], "b": [4.016, 0.0, 0.0], "c": [0.0, 0.0, 5.694]}, "about": "Its lattice was relaxed beforehand in our DFT code, with r²SCAN. It's an ordered model of an alloy whose real crystals are usually disordered.", "conduction_edge_at": "M", "valence_edge_at": "Γ"}, "cell": {"about": "One neutral dopant in a periodic cell with the undoped lattice, so the dopants form an ordered array, all of them substitutional, with no pairs, clusters or compensating defects. It doesn't show whether so much can be dissolved, or how much of it would be active in a real sample. In particular, one neutral dopant can't form a negative DX centre by taking another's electron.", "formula": "In32Al32P63Ge", "nearest_dopants_apart_ang": 16.1, "vectors_ang": [[16.066, 0.0, 0.0], [0.0, 16.066, 0.0], [8.033, 8.033, 11.388]]}, "structure": {"method": "r²SCAN in VASP 6.6.1 (our patched build), on a k-mesh of 3×3×3, through Γ, with our own optimiser. PBEsol first relaxed 6 starts with no symmetry in a cell of 64 atoms: the dopant on its site, with its neighbours moved out or in, with a bond broken in either of two ways, and shaken. r²SCAN then relaxed the lowest few there, each with the symmetry that it nearly had, and the best once more with no symmetry and a bond stretched. The lowest, and up to three others that might be lower at this concentration, were then relaxed in this cell. A form with less symmetry is taken only if it's lower by about 0.03 eV. In r²SCAN, a dopant whose valence differs from the replaced atom's began with a moment, and unless one is given lost it, or was lower without it. A hybrid's own relaxation, which wasn't run, might trap a carrier that this leaves free.", "site": "P site, beside 2 Al and 2 In", "point_group": "mm2", "keeps_the_site's_symmetry": true, "dopant's_move_ang": 0.13, "bonds_ang": ["Al 2.437", "Al 2.437", "In 2.635", "In 2.635"], "moment_bohr_magnetons": 0.99, "the_replaced_atom's_bonds_ang": ["Al 2.389", "Al 2.389", "In 2.538", "In 2.538"], "atoms_near_the_dopant_ang": ["Ge 0.000 0.000 0.000", "Al 2.111 0.000 1.217", "Al -2.111 0.000 1.217", "In 0.000 -1.947 -1.776", "In 0.000 1.947 -1.776", "P 2.038 -2.020 2.491", "P 2.038 2.020 2.491", "P -2.038 -2.020 2.491", "P -2.038 2.020 2.491", "P 0.000 3.950 -0.142", "P 0.000 -3.950 -0.142", "P 4.070 0.000 -0.130", "P -4.070 0.000 -0.130"]}, "lattice_strain": {"method": "r²SCAN in VASP 6.6.1 (our patched build): the doped cell's stress, less the undoped cell's and corrected for the plane waves' cutoff and the forces left on its atoms, over the host's stiffness. This is the strain that would free the cell, to first order, averaged over the dopant's orientations. It includes the free carriers' own effect. The bands below are at the undoped lattice, and the gap's further change is the undoped host's under this strain, in r²SCAN.", "known_error": "Against measured lattices, for 17 dopants in Si, Ge, diamond, GaAs, GaSb and two oxides, the median error in the strain over the dopants' density was 0.25 Å³, or 9%, with every sign right, which passed our check. In those oxides, Nb's in SrTiO₃ was 1% too large, and Sn's in In₂O₃ 37% too small. It has no layered host.", "mean_linear_strain_percent": 0.081, "by_axis_percent": {"across c": -0.001, "along c": 0.243}, "linear_strain_over_the_dopants'_density_ang3": 2.37, "gap's_further_change_eV": -0.004}, "bands": {"method": "Each method is a self-consistent run in VASP 6.6.1 (our patched build) on the structure above, with a Gaussian smearing of 0.08 eV and no spin–orbit coupling. Our own script unfolds its orbitals by projecting them on the host's Bloch states. A doped cell's band edge is where most of the weight of the host's edge state has gone, so the dopant's own states may lie in the gap beyond it. Where the dopant splits degenerate states, an edge or valley is the mean of those that fold onto one k-point of the cell. Changes are from the same cell with no dopant, and an edge's own shift is against the mean potential at the cores of the host's atoms beyond the dopant's neighbours. A share on an atom is that of the weight within all the atoms' spheres. Carriers count as free where over half of their orbital (or 35%, if that gives a whole number of them) lies on the host's few states nearest the edge, or nearly all on its nearest dozen, and the edge itself holds some. Two filled orbitals that share one such state evenly count as one. The plane waves reach 430 eV, with the PAW files Al_GW, Ge_d_GW, In_d_GW and P_GW. The array folds host states near the valence edge onto each other, and the dopant's self-consistent potential mixes them. The scattering potential is the root-mean-square matrix element between those that first become nearly level, about 0.17 eV from the edge and 0.48 Å⁻¹ apart, times the cell's volume. Where a second band is nearly level at the same wavevector, the mean includes the element with it too, which may be zero by symmetry. In the Born approximation the rate of scattering between them goes as its square. It isn't a mobility, and says nothing of scattering between other states. It's left out where the dopant mixes them strongly with further levels. Levels are from the doped cell's valence edge, and their ranges are over the k-points that were run. The dopant's own are the states with over a quarter of their weight on it, within the energies that were looked at.", "known_error": "Which of a dopant's carriers are bound, and its own levels, weren't checked against measurements, and one dopant in a cell can't be a mixture of charge states. Mo on 6.25% of In₂O₃'s In sites has no free electrons here in HSE06, though measured Mo-doped films have 2 to 5×10²⁰ cm⁻³. In our tests on F in ZnO and Al in Si, a cutoff of 620 eV with finer grids moved the meta-GGAs' change of gap, Fermi level and mass by at most 1%. For Al in 54 atoms of Si, a finer k-mesh moved HSE06's by 3%, 1% and under 1%. The array's shape matters. For 147 dopants in two shapes of cell, scaled to one concentration, r²SCAN's change of gap differed by a median of 0.012 eV (28% of it), and for one in ten by over 0.04 eV, or more than its own size. ", "r²SCAN, a meta-GGA": {"k_mesh": "3×3×3, through Γ", "spin": "It was started with a moment, and the array's moments are all parallel. An edge's level is the two spins' mean.", "outcome": "It gives no free carriers.", "moment_bohr_magnetons": {"cell": 0.99, "in_the_dopant's_sphere": 0.19, "in_its_neighbours'": 0.11}, "undoped_gap_eV": 1.92, "gap_change_eV": -0.042, "conduction_edge": {"shift_eV": 0.01, "weight_kept_percent": 99, "on_the_dopant_percent": 0.4, "minority_spin_over_majority_eV": 0.005}, "valence_edge": {"shift_eV": 0.052, "weight_kept_percent": 78, "on_the_dopant_percent": 7.5, "split_in_the_minority_spin_between": [{"shift_eV": -0.257, "weight_percent": 8}, {"shift_eV": -0.083, "weight_percent": 38}, {"shift_eV": 0.095, "weight_percent": 41}, {"shift_eV": 0.57, "weight_percent": 12}], "minority_spin_over_majority_eV": -0.086}, "gap_between_the_cell's_filled_and_empty_bands_at_the_k_points_run_eV": 0.177, "next_valleys": [{"band": "conduction", "at": "0.21 of the way from Γ to Z", "from_the_edge_when_undoped_eV": 0.134, "change_eV": 0.001}, {"band": "conduction", "at": "R", "from_the_edge_when_undoped_eV": 0.267, "change_eV": 0.003}], "scattering_potential_for_holes_eV_ang3": 230.0, "impurity_bands_in_the_gap": [{"spin": "minority", "mean_eV": 0.36, "range_eV": [0.24, 0.52], "filled_percent": 0, "on_the_dopant_percent": 25, "on_its_neighbours_percent": 25, "can_hold_electrons": 1}], "energies_looked_at_eV": [-1.1, 3.4], "notes": ["The cell's own gap is narrower than that between these edges, since other states lie between them."]}, "TASK, a meta-GGA made for band gaps": {"k_mesh": "3×3×3, through Γ", "spin": "It was started with a moment, and the array's moments are all parallel. An edge's level is the two spins' mean.", "outcome": "It gives no free carriers.", "moment_bohr_magnetons": {"cell": 1.0, "in_the_dopant's_sphere": 0.22, "in_its_neighbours'": 0.1}, "undoped_gap_eV": 2.321, "gap_change_eV": -0.049, "conduction_edge": {"shift_eV": 0.01, "weight_kept_percent": 99, "on_the_dopant_percent": 0.6, "minority_spin_over_majority_eV": 0.014}, "valence_edge": {"shift_eV": 0.06, "weight_kept_percent": 78, "on_the_dopant_percent": 8.0, "split_in_the_majority_spin_between": [{"shift_eV": -0.193, "weight_percent": 15}, {"shift_eV": 0.079, "weight_percent": 43}, {"shift_eV": 0.133, "weight_percent": 35}], "minority_spin_over_majority_eV": -0.088}, "gap_between_the_cell's_filled_and_empty_bands_at_the_k_points_run_eV": 0.333, "next_valleys": [{"band": "conduction", "at": "0.21 of the way from Γ to Z", "from_the_edge_when_undoped_eV": 0.366, "change_eV": -0.002}, {"band": "conduction", "at": "R", "from_the_edge_when_undoped_eV": 0.37, "change_eV": 0.003}], "impurity_bands_in_the_gap": [{"spin": "minority", "mean_eV": 0.51, "range_eV": [0.41, 0.66], "filled_percent": 0, "on_the_dopant_percent": 28, "on_its_neighbours_percent": 25, "can_hold_electrons": 1}], "dopant's_own_levels": [{"shell": "p", "lies": "in the gap", "spin": "minority", "mean_eV": 0.51, "range_eV": [0.43, 0.66], "filled_percent": 0, "on_the_dopant_percent": 28}], "energies_looked_at_eV": [-1.1, 3.9], "notes": ["The cell's own gap is narrower than that between these edges, since other states lie between them.", "This method puts another state lowest at the conduction edge's k-point than the others do, so its edge and its change of gap are that state's."]}, "LAK, a meta-GGA made for gaps and bonding": {"k_mesh": "3×3×3, through Γ", "spin": "It was started with a moment, and the array's moments are all parallel. An edge's level is the two spins' mean.", "outcome": "It gives no free carriers.", "moment_bohr_magnetons": {"cell": 1.0, "in_the_dopant's_sphere": 0.21, "in_its_neighbours'": 0.14}, "undoped_gap_eV": 2.325, "gap_change_eV": -0.042, "conduction_edge": {"shift_eV": 0.009, "weight_kept_percent": 99, "on_the_dopant_percent": 0.4, "minority_spin_over_majority_eV": 0.005}, "valence_edge": {"shift_eV": 0.051, "weight_kept_percent": 80, "on_the_dopant_percent": 7.0, "split_in_the_majority_spin_between": [{"shift_eV": -0.191, "weight_percent": 12}, {"shift_eV": 0.089, "weight_percent": 80}], "minority_spin_over_majority_eV": -0.077}, "gap_between_the_cell's_filled_and_empty_bands_at_the_k_points_run_eV": 0.513, "next_valleys": [{"band": "conduction", "at": "0.21 of the way from Γ to Z", "from_the_edge_when_undoped_eV": 0.137, "change_eV": 0.0}, {"band": "conduction", "at": "R", "from_the_edge_when_undoped_eV": 0.323, "change_eV": 0.001}], "scattering_potential_for_holes_eV_ang3": 220.0, "impurity_bands_in_the_gap": [{"spin": "minority", "mean_eV": 0.67, "range_eV": [0.57, 0.8], "filled_percent": 0, "on_the_dopant_percent": 28, "on_its_neighbours_percent": 29, "can_hold_electrons": 1}], "dopant's_own_levels": [{"shell": "p", "lies": "in the gap", "spin": "minority", "mean_eV": 0.66, "range_eV": [0.59, 0.8], "filled_percent": 0, "on_the_dopant_percent": 28}], "energies_looked_at_eV": [-1.1, 3.8], "notes": ["The cell's own gap is narrower than that between these edges, since other states lie between them."]}, "no_result": {"HSE06": "It wasn't run in this cell."}, "agreement": "The methods agree on the number of free carriers. At the undoped lattice the gap narrows in r²SCAN, TASK and LAK."}, "run_times": ["PBEsol relaxation of a doped cell in VASP, 6 runs (64 atoms): 192 to 449 s each on 8 vCPUs (AMD EPYC).", "r²SCAN relaxation of a doped cell in VASP, 3 runs (64 to 128 atoms): 2,006 to 13,479 s each on 32 vCPUs (AMD EPYC).", "r²SCAN bands of the doped cell in VASP (128 atoms): 10,156 s on 32 vCPUs (AMD EPYC).", "r²SCAN bands of the undoped cell in VASP (128 atoms): 6,408 s on 32 vCPUs (AMD EPYC).", "TASK bands of the doped cell in VASP (128 atoms): 15,313 s on 32 vCPUs (AMD EPYC).", "TASK bands of the undoped cell in VASP (128 atoms): 5,726 s on 32 vCPUs (AMD EPYC).", "LAK bands of the doped cell in VASP (128 atoms): 7,331 s on 32 vCPUs (Intel Xeon).", "LAK bands of the undoped cell in VASP (128 atoms): 4,046 s on 32 vCPUs (Intel Xeon).", "r²SCAN stress of the doped cell in VASP (128 atoms): 9,360 s on 32 vCPUs (Intel Xeon).", "r²SCAN stress of the undoped cell in VASP (128 atoms): 3,994 s on 32 vCPUs (AMD EPYC)."]}